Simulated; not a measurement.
{"formula": "La2Mg3Ni2Zn", "space_group": "Cm", "property": "electric field gradients and quadrupole couplings", "method": {"name": "r²SCAN", "program": "our DFT code", "known_error": "In our tests on 74 crystals, 83 quadrupole couplings of various elements lay typically 10% from the measured ones, and within 25% four times in five, though small ones can be far off."}, "notes": ["The gradients are for atoms at rest. Vzz is the tensor's principal value of largest size. A coupling is the size of eQVzz/h, for the isotope's tabulated quadrupole moment Q (Stone, IAEA, INDC(NDS)-0833, 2021). A site's number counts its element's sites in the structure's order."], "caution": "Some of these results are doubtful; see the notes after them.", "values": {"sites": {"La1": {"Vzz_1e21_V_per_m2": -5.3, "asymmetry": 0.11, "Vzz_axis": "along b", "isotope": "139La", "quadrupole_coupling_size_MHz": 26.4, "highest_NQR_line_MHz": 5.65}, "La2": {"Vzz_1e21_V_per_m2": -5.45, "asymmetry": 0.5, "Vzz_axis": "along b", "isotope": "139La", "quadrupole_coupling_size_MHz": 27.2, "highest_NQR_line_MHz": 5.67}, "Mg1": {"Vzz_1e21_V_per_m2": 0.99, "asymmetry": 0.62, "isotope": "25Mg", "quadrupole_coupling_size_MHz": 4.76, "highest_NQR_line_MHz": 1.34}, "Mg2": {"Vzz_1e21_V_per_m2": -0.61, "asymmetry": 0.49, "isotope": "25Mg", "quadrupole_coupling_size_MHz": 2.95, "highest_NQR_line_MHz": 0.849}, "Mg3": {"Vzz_1e21_V_per_m2": 0.53, "asymmetry": 0.69, "isotope": "25Mg", "quadrupole_coupling_size_MHz": 2.57, "highest_NQR_line_MHz": 0.715}, "Ni1": {"Vzz_1e21_V_per_m2": 8.31, "asymmetry": 0.13, "isotope": "61Ni", "quadrupole_coupling_size_MHz": 32.5, "highest_NQR_line_MHz": 16.3}, "Ni2": {"Vzz_1e21_V_per_m2": 6.68, "asymmetry": 0.36, "isotope": "61Ni", "quadrupole_coupling_size_MHz": 26.2, "highest_NQR_line_MHz": 13.4}, "Zn": {"Vzz_1e21_V_per_m2": 1.93, "asymmetry": 0.74, "isotope": "67Zn", "quadrupole_coupling_size_MHz": 5.7, "highest_NQR_line_MHz": 1.57}}}, "structure": {"cell": {"a": 9.958, "b": 4.24, "c": 8.023, "beta": 89.98}, "sites": [["La", "2a", 0, 0, 0], ["La", "2a", 0.109, 0, 0.477], ["Mg", "2a", 0.3894, 0, 0.2886], ["Mg", "2a", 0.3958, 0, 0.6847], ["Mg", "2a", 0.7094, 0, 0.796], ["Ni", "2a", 0.2653, 0, 0.9965], ["Ni", "2a", 0.8314, 0, 0.4787], ["Zn", "2a", 0.7118, 0, 0.1822]], "relaxed_in": "r²SCAN", "starting_structure": "a calculated one from the Open Quantum Materials Database"}, "ground_state": {"method": "r²SCAN", "program": "our DFT code", "energy_above_hull_meV_per_atom": 6, "magnetic_order": "none"}, "notes_on_the_results": {"notes": ["The gradient at Ni1 and Ni2 is less sure than the known error says. In our repeats of gradients over 0.3 × 10²¹ V/m² that passed our other checks, our DFT code's and VASP's sizes differed by over a quarter at 17 of 48 sites of Ni and 12 of 44 of Ir, against 4% of all others.", "At Mg1, Mg2, Mg3, Ni1, Ni2 and Zn, a coarser mesh of k-points may change the gradient by up to a quarter, or by 0.04 × 10²¹ V/m² where it is small."]}, "run_times": {"this_property": ["Our DFT code, r²SCAN single point with electric field gradients, 2 runs (8 atoms): 39 s (1,080 k-points) and 65 s (2,400 k-points) on 16 vCPUs (AMD EPYC)."]}}